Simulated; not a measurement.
{"formula": "MoTeO6", "space_group": "R-3", "property": "point defect", "of": {"defect": "interstitial Te"}, "method": {"name": "HSE06 supercell at one k-point, with the atoms held where r²SCAN left them after a search in PBEsol, and corrected for its size", "program": "VASP 6.6.1, with our DFT code for the band gap and the permittivities, and pydefect 0.10.1 for the correction"}, "notes": ["Charges from +6 to +2 were calculated, in a supercell of 64 atoms whose images lie 10.1 Å apart. There, at one mean-value k-point, away from Γ, VASP relaxed 19 defect structures with PBEsol, and then, with r²SCAN, the best at each charge that the defect held. A relaxation stops, often at its first step in the second functional, once it is predicted to gain under 4 meV more in the first or 8 meV in the second, and that gain is counted. One that runs out of steps may have up to 50 meV left. The size correction (after Kumagai and Oba) uses a static permittivity of 50 to 61 by axis.", "VASP then ran HSE06 on three of the defect's structures and on the perfect cell, with the atoms held. Those are the states that were stable in r²SCAN or might become so, and the hybrid hasn't tested any other charge. The valence-band top is the perfect cell's highest level, moved by r²SCAN's step from its k-point to the true top, and the gap of 2.9 eV is HSE06's by our DFT code. These values leave out spin–orbit coupling, which hardly changes the ground state's gap.", "Only its likeliest places were calculated, so a lower one may have been missed. Only the nearest neighbours are listed, so longer bonds may be left out.", "In such a compound of Mo, HSE06's gap may be too wide as well as too narrow, and the levels' depths err with it.", "The remaining notes are on the crystal's structure and ground state.", "The gap in r²SCAN is typically 20 to 30% too narrow, by our tests."], "caution": "Some of these results are doubtful; see the notes after them.", "structure": {"cell": {"a": 5.05, "c": 13.12}, "sites": [["Mo", "3a", 0, 0, 0], ["Te", "3b", 0, 0, 0.5], ["O", "18f", -0.0002, 0.3927, 0.2506]], "relaxed_in": "r²SCAN", "starting_structure": "a calculated one from the Alexandria database"}, "values": {"host_band_gap_eV": 2.87, "stable_charges": null, "transition_levels": [{"charges": "+6/+4", "above_valence_band_eV": null, "below_conduction_band_eV": null}, {"charges": "+4/+2", "above_valence_band_eV": null, "below_conduction_band_eV": null}, {"charges": "+2/+1", "above_valence_band_eV": null, "below_conduction_band_eV": null}, {"charges": "+1/0", "above_valence_band_eV": null, "below_conduction_band_eV": null}]}, "ground_state": {"method": "r²SCAN", "program": "our DFT code", "energy_above_hull_meV_per_atom": 56, "magnetic_order": "none"}, "notes_on_the_results": {"notes": ["The study in r²SCAN has these doubts. Whether a charge more negative than +2 is stable isn't known, since that turns on an energy that this method can't give. The hybrid ran only on its structures, so a level beside a charge of +1 and 0 isn't settled here either.", "As the Fermi level rises through the gap, the defect's charge seems to go from +6 to +4, then +2, then +1, then 0. (+6/+4) isn't settled: at a charge of +5, the search for a trapped electron found only one that has at most a quarter of its orbital on any one atom, and whose depth this method can't give. Such a carrier can still be a small polaron that one atom shares with its neighbours. By r²SCAN or r²SCAN+rVV10, with the self-interaction taken out, most that we examined had over two thirds of their orbital on seven atoms. Whatever that state's energy, the charges +6 and +4 cross 1.92 eV above the valence-band top and 0.95 eV below the conduction-band bottom. The charge of +4 may not be stable at all, since the state at a charge of +5 may lie lower. (+4/+2) isn't settled: at a charge of +3, its electron might trap itself in so polar a crystal, and no distortion that would trap it was calculated. Whatever that state's energy, the charges +4 and +2 cross 2.64 eV above the valence-band top and 0.24 eV below the conduction-band bottom. The charge of +2 may not be stable at all, since the state at a charge of +3 may lie lower. (+2/+1) isn't settled: at a charge of +1, its electron might trap itself in so polar a crystal, and no distortion that would trap it was calculated. (+1/0) isn't settled: at a charge of +1, its electron might trap itself in so polar a crystal, and no distortion that would trap it was calculated. It isn't known whether the defect can turn negative.", "Counting from the valence-band top, the study from r²SCAN's energies, in the same gap, has (+6/+4) unsettled at 2.01 eV; (+4/+2) unsettled at 2.71 eV; (+2/+1) not settled; (+1/0) not settled. Not all of that study's levels are settled.", "At a charge of +4, it has 6 O at 2.10 to 2.17 Å. At a charge of +2, it has 6 O at 2.07 to 2.21 Å. At a charge of +6, it has 6 O at 1.92 to 1.96 Å.", "At a charge of +2, HSE06 leaves a force of 0.9 eV/Å, net of any in the perfect cell, on an atom, so that state might gain up to some tenths of an eV by relaxing.", "At a charge of +6 the correction for the cell's size is 2.8 eV. It takes the charge as a point, and hasn't been tested here at so high a charge, so what rests on that state is less sure than usual."], "on_the_method": {"known_error": "This sort of defect wasn't checked systematically, but donors' levels deeper than 0.1 eV were 0.3 eV from measured ones on average, and anion vacancies' 0.5 eV."}}, "run_times": {"this_property": ["Our DFT code, r²SCAN single point (8 atoms, 98 k-points): 6 s on 4 vCPUs (Intel Xeon).", "Our DFT code, HSE06 single point with band energies (8 atoms, 98 k-points, bands at 3 k-points): 28 s on 16 vCPUs (Intel Xeon).", "Our DFT code, r²SCAN single point with band energies (8 atoms, 6×6×6 k-mesh, bands at 4 k-points): 7 s on 4 vCPUs (Intel Xeon).", "Our DFT code, r²SCAN DFPT Γ-point phonons, permittivity and Born charges with their ground state (8 atoms, 162 k-points, further k-points of its own for the field's response): 69 s on 16 vCPUs (Intel Xeon).", "pydefect, finite-size charge corrections, 33 runs: 2 to 3 s each on 4 vCPUs, summing to 76 s.", "Its runs, timed or not, include those on the perfect crystal, and the semilocal search for the defect's structures."]}}